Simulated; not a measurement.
{"formula": "Mg2NiRuAs2", "space_group": "Ibam", "property": "Bader charges", "method": {"name": "r²SCAN, with Bader's analysis of the density", "program": "our DFT code", "known_error": "In our tests on over 100 crystals, our DFT code's and VASP's mean charges of an element differed by 0.01 e in the median, and by about 0.3 e at most, in perchlorates, where our DFT code's match a calculation with all the electrons."}, "notes": ["A Bader charge is not an oxidation state: in a salt it's usually smaller, and in an alloy it also counts how the atoms share the space.", "Our own script averages the atoms' charges, and gives any maximum of the density on a bond between two like atoms of a non-metal or metalloid to those atoms.", "Electrons between the atoms, as in an electride, count as an atom's unless the density has a maximum there."], "structure": {"cell": {"a": 5.561, "b": 12.048, "c": 5.811}, "sites": [["Mg", "8j", 0.2485, 0.1569, 0], ["Ni", "4a", 0, 0, 0.25], ["Ru", "4b", 0.5, 0, 0.25], ["As", "8j", 0.2422, 0.881, 0]], "relaxed_in": "r²SCAN", "starting_structure": "a calculated one from the Alexandria database"}, "values": {"mean_charges_e": {"Mg": 1.61, "Ni": -0.23, "Ru": -0.68, "As": -1.16}, "mean_basin_volumes_Å3": {"Mg": 6.2, "Ni": 13.5, "Ru": 18.8, "As": 26.4}}, "ground_state": {"method": "r²SCAN", "program": "our DFT code", "energy_above_hull_meV_per_atom": 65, "magnetic_order": "none"}, "run_times": {"this_property": ["Our DFT code, r²SCAN single point with Bader charges (12 atoms, 432 k-points): 54 s on 4 vCPUs (AMD EPYC)."]}}